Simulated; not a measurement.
{"formula": "Ba2Zn3AlGe4", "space_group": "P-4m2", "property": "plasma frequency and Fermi velocity", "method": {"name": "r²SCAN", "program": "The DFT code and BoltzTraP2 26.3.1", "known_error": "In our tests on 28 metals, its plasma frequencies missed the measured ones by 13% in the median and were mostly too high, most of all in the magnets Fe and FeSn, at 1.7 and 2.6 times the measured."}, "notes": ["BoltzTraP2 interpolated the bands from 11265 irreducible k-points. The sums over the Fermi surface are at 300 K, without spin–orbit coupling. The plasma frequency is Drude's, unscreened. All electrons are taken to have one mean free path λ, which isn't calculated. Correlations that make electrons heavier are left out."], "values": {"plasma_frequency_eV": 4.48, "rms_fermi_velocity_1e5_m_per_s": 9.88, "resistivity_times_mean_free_path_1e-16_ohm_m2": 27.4, "lowest_plasma_frequency_eV": 0.95, "highest_plasma_frequency_eV": 5.44, "resistivity_times_mean_free_path_along_best_axis_1e-16_ohm_m2": 18.9, "resistivity_times_mean_free_path_along_worst_axis_1e-16_ohm_m2": 265}, "structure": {"cell": {"a": 4.532, "c": 10.625}, "sites": [["Ba", "2g", 0, 0.5, 0.2543], ["Zn", "1a", 0, 0, 0], ["Zn", "2g", 0, 0.5, 0.6244], ["Al", "1b", 0.5, 0.5, 0], ["Ge", "1c", 0.5, 0.5, 0.5], ["Ge", "1d", 0, 0, 0.5], ["Ge", "2g", 0, 0.5, 0.8694]], "relaxed_in": "r²SCAN", "starting_structure": "a calculated one from the Alexandria database"}, "ground_state": {"method": "r²SCAN", "program": "dft", "energy_above_hull_meV_per_atom": 19, "magnetic_order": "none"}, "notes_on_the_results": {"notes": ["The plasma frequency is 5.44 eV in the ab plane and 0.95 along c, with a root mean square of 4.48. On their own k-mesh, these sums have 0.17 states per eV and atom at the Fermi level.", "The resistivity times λ is 18.9 × 10⁻¹⁶ Ω m² in the ab plane and 265 along c, with a harmonic mean of 27.4."]}, "run_times": {"this_property": ["r²SCAN single point with band energies (10 atoms, 196 k-points, bands at 42 k-points): 25 s on 4 vCPUs (AMD EPYC).", "r²SCAN single point with band energies, 17 runs (10 atoms, 196 k-points): from 11 s (bands at 105 k-points) to 83 s (bands at 2,079 k-points) on 16 vCPUs (AMD EPYC), summing to 12 min.", "BoltzTraP2, band interpolation and Boltzmann transport, 5 runs (10 atoms, 5 bands): from 7 s (42 irreducible k-points) to 25 s (1,507 irreducible k-points) on 4 vCPUs (AMD EPYC), summing to 57 s.", "BoltzTraP2, band interpolation and Boltzmann transport, 2 runs (10 atoms, 5 bands): 86 s (4,158 irreducible k-points) and 12 min (11,265 irreducible k-points) on 32 vCPUs (Intel Xeon).", "Together these used 10 vCPU-hours."]}}